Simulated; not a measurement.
{"formula": "Ba2Ga3Al4Si", "space_group": "P-4m2", "property": "orbital make-up of the electronic states", "method": {"name": "r²SCAN, with Löwdin's projections of the states", "program": "our DFT code", "known_error": "In our tests on 61 crystals, our DFT code and VASP agreed within 0.05 eV on a centre and 1 point on a share nine times in ten, but another choice of orbitals often changes a share by 10 to 60% of itself, and typically moves a centre by 0.1 eV, or by 0.3 for an early metal's d and 0.7 for a metal's p."}, "notes": ["Our DFT code projects the states on free atoms' orbitals, made orthogonal by Löwdin's method, and our own script averages over energy, so counts and shares are approximate.", "A shell's centre is the mean energy of the middle 80% of its filled states, over all its element's atoms, and its marks are the means around their 10% and 90% points. Its count includes its share of the bonds, so a formally empty shell has one too.", "Energies are from the Fermi level, and states are counted down to −17 eV. A shell may have gaps between its marks, so its centre is a mean and needn't be a level. Weight in a distant band can pull a mark far out, and the centre too.", "Densities of states are of both spins, and are converged to about 5%, except beside narrow peaks and in dips. Those at the Fermi level are averaged over about 0.1 eV, so beside a steep edge they take in its tail.", "The rest of the states lies in shells that aren't named, such as most elements' outer s, or in no orbital, as between the atoms. Most metals' empty p shells aren't projected on, so their neighbours' counts and shares take in part of that weight.", "The empty d shell of Ba is projected on for the shares, and not for the counts.", "The d shell of Ba is wide enough to take in part of the neighbours' states, so its weight at the Fermi level can be too high.", "These states are calculated without spin–orbit coupling, which would split Ba 5p."], "structure": {"cell": {"a": 4.568, "c": 10.775}, "sites": [["Ba", "2g", 0, 0.5, 0.2454], ["Ga", "1a", 0, 0, 0], ["Ga", "2g", 0, 0.5, 0.632], ["Al", "1c", 0.5, 0.5, 0.5], ["Al", "1d", 0, 0, 0.5], ["Al", "2g", 0, 0.5, 0.8781], ["Si", "1b", 0.5, 0.5, 0]], "relaxed_in": "r²SCAN", "starting_structure": "a calculated one from the Alexandria database"}, "values": {"filled_shells": {"Ba 5p": {"electrons_per_atom": 5.9, "centre_eV": -13.72, "lower_mark_eV": -13.9, "upper_mark_eV": -12.2}, "Ga 4s": {"electrons_per_atom": 1.1, "centre_eV": -6.59, "lower_mark_eV": -9.0, "upper_mark_eV": -2.7}, "Ga 4p": {"electrons_per_atom": 2.6, "centre_eV": -2.87, "lower_mark_eV": -7.5, "upper_mark_eV": -0.7}, "Al 3p": {"electrons_per_atom": 2.2, "centre_eV": -3.6, "lower_mark_eV": -9.1, "upper_mark_eV": -0.9}, "Si 3p": {"electrons_per_atom": 3.0, "centre_eV": -3.25, "lower_mark_eV": -7.1, "upper_mark_eV": -1.0}}, "states_at_the_fermi_level_per_eV_per_atom": 0.23, "mean_states_per_eV_per_atom_in_ranges_from_the_fermi_level": {"−1.5 to 0 eV": 0.35, "−0.3 to 0 eV": 0.25, "0 to 0.3 eV": 0.19, "0 to 1.5 eV": 0.39}, "shares_at_the_fermi_level_percent": {"Ga 4p": 29, "Al 3p": 25, "Ba 5d": 16, "Si 3p": 10, "Ga 4s": 4, "the rest": 16}, "states_at_the_fermi_level_per_eV_per_atom_of_its_element": {"Ba 5d": 0.19, "Ga 4s": 0.03, "Ga 4p": 0.22, "Al 3p": 0.14, "Si 3p": 0.23}}, "ground_state": {"method": "r²SCAN", "program": "our DFT code", "energy_above_hull_meV_per_atom": 40, "magnetic_order": "none"}, "notes_on_the_results": {"notes": ["Within 1.5 eV of the Fermi level the density of states, per eV and atom and averaged over about 0.1 eV, is highest (0.58) at the lower end of that range. Within 1.5 eV of the Fermi level it is lowest (0.18) at +0.15 eV."]}, "run_times": {"this_property": ["Our DFT code, r²SCAN single point with density of states, 2 runs (10 atoms, 256 k-points, 1,350-point k-mesh for the density of states): 24 to 26 s each on 16 vCPUs (AMD EPYC).", "Of these, the runs added for the analysis of the shells (methods run: r²SCAN) used 6.9 vCPU-minutes.", "Of these, the runs added for the analysis of the Fermi level (methods run: r²SCAN) used 6.4 vCPU-minutes.", "A calculation may also rest on runs that weren't added for it."]}}